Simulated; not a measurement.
{"formula": "YScMg4", "space_group": "C2/m", "property": "magnetic ground state among collinear orders", "method": {"name": "r²SCAN", "program": "dft", "known_error": "On metals with no moment on V to Ni or in an f shell in our tests, it told rightly whether a magnet has a net moment or is an antiferromagnet in 4 of 7, gave moments to 7 of 18 that have no magnetic order, and made weak magnets' moments several times too large. Its competing phases and elements may have used any of our builds. Put on one zero, their energies agreed within 0.13 meV per atom in nine of ten, but about one magnetic run in fifty ended in another state."}, "notes": ["The moments are spins alone, and a site's is that within a sphere whose radius is about 0.4 of its atom's shortest bond."], "caution": "Some of these results are doubtful; see the notes after them.", "values": {"magnetic_order": "antiferromagnetic", "kind_of_order_is_decided_in_this_method": true, "net_moment_μB_per_formula_unit": 0.0, "site_moments_μB": {"Y": [0.13, -0.13]}, "list_of_orders": [{"order": "the ground state's order (spins opposed in none of the Y–Y pairs at 6.70 Å and all at 7.02 Å)", "energy_meV_per_magnetic_atom": -3.5}, {"order": "parallel spins", "energy_meV_per_magnetic_atom": 0}, {"order": "spins opposed in all of the Y–Y pairs at 6.70 Å and all at 7.02 Å", "energy_meV_per_magnetic_atom": 0.0}, {"order": "spins opposed in all of the Y–Y pairs at 6.70 Å and none at 7.02 Å", "energy_meV_per_magnetic_atom": 0.1}]}, "structure": {"cell": {"a": 13.638, "b": 3.318, "c": 6.696, "beta": 104.14}, "sites": [["Y", "2a", 0, 0, 0], ["Sc", "2c", 0, 0, 0.5], ["Mg", "4i", 0.3252, 0, 0.1707], ["Mg", "4i", 0.3292, 0, 0.656]], "relaxed_in": "r²SCAN", "starting_structure": "a calculated one from the Alexandria database"}, "ground_state": {"method": "r²SCAN", "program": "dft", "energy_above_hull_meV_per_atom": 40}, "notes_on_the_results": {"notes": ["By their coarse meshes of k-points, the list's energies can be several meV off.", "Spins are parallel out to 6.70 Å, and opposed in all of the Y–Y pairs at 7.02 Å and in none at 7.47 Å. Each spin is spread over several atoms or lies between them. The spin density's absolute value adds up to 0.28 μB per formula unit, and the moments within atomic spheres, without their signs, to 0.13. The state that counts as parallel spins has a net moment of 0.23 μB per formula unit. DFT often gives a metal weak moments that the real one lacks, so this one's may not be real.", "This is the lowest state found from nine collinear starts. The list's distances and energies, per Y, are from rougher runs with fewer k-points, on the structure relaxed from parallel spins. With the full k-points, and relaxed only where that promised a gain, this state lies 1.1 meV per Y below parallel spins. Relaxing this order promised next to no gain, so its structure is the one to which the parallel start relaxed. The list leaves out the starts that lost their opposed spins, or that were compared only on other k-points. On the structure relaxed from parallel spins, this order lies 1.1 meV per Y below them with the full k-points, and 1.0 below them with a finer mesh.", "Another opposed order of its spins, which wasn't relaxed, may lie as low, and would have somewhat different moments and bands."]}}